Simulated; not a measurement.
{"formula": "Li3Ca2NbO6", "space_group": "C2/m", "property": "Bader charges", "method": {"name": "r²SCAN, with Bader's analysis of the density", "program": "our DFT code", "known_error": "In our tests on over 100 crystals, our DFT code's and VASP's mean charges of an element differed by 0.01 e in the median, and by about 0.3 e at most, in perchlorates, where our DFT code's match a calculation with all the electrons."}, "notes": ["A Bader charge is not an oxidation state: in a salt it's usually smaller, and in an alloy it also counts how the atoms share the space.", "Our own script averages the atoms' charges, and gives any maximum of the density on a bond between two like atoms of a non-metal or metalloid to those atoms.", "The remaining notes are on the crystal's structure and ground state.", "In a wide-gap oxide of Ti, V, Nb, Ta, Mo or W, the gap in r²SCAN is typically 0 to 15% below the measured edge of absorption, by our tests."], "structure": {"cell": {"a": 5.555, "b": 10.004, "c": 5.196, "beta": 108.54}, "sites": [["Li", "2a", 0, 0, 0], ["Li", "4g", 0, 0.3711, 0], ["Ca", "4h", 0, 0.1699, 0.5], ["Nb", "2d", 0, 0.5, 0.5], ["O", "4i", 0.2709, 0, 0.7323], ["O", "8j", 0.2134, 0.3574, 0.7347]], "relaxed_in": "r²SCAN", "starting_structure": "a calculated one from the Alexandria database"}, "values": {"mean_charges_e": {"Li": 0.9, "Ca": 1.54, "Nb": 2.79, "O": -1.43}, "mean_basin_volumes_Å3": {"Li": 3.4, "Ca": 11.3, "Nb": 8.8, "O": 15.9}}, "ground_state": {"method": "r²SCAN", "program": "our DFT code", "energy_above_hull_meV_per_atom": 48, "magnetic_order": "none"}, "run_times": {"this_property": ["Our DFT code, r²SCAN single point with Bader charges (12 atoms, 288 k-points): 9 s on 4 vCPUs (AMD EPYC)."]}}